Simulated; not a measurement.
{"formula": "Li2NiZrO4", "space_group": "I-4m2", "property": "refractive index and optical absorption", "method": {"name": "r²SCAN+U by independent particles, moved to HSE06's gap, without excitons, local fields, phonons or spin–orbit coupling", "program": "dft", "known_error": "We have no test on magnets, and in our tests on 54 other crystals with direct gaps over 1.2 eV, it missed the refractive index measured below the gap by 3% on average."}, "notes": ["In a magnet one shift for all transitions is crude, and those within an ion's own shell, which colour many such crystals, are missing.", "The onsets share the error of HSE06's gap. In our tests on 44 magnetic insulators of 3d metals, HSE06 missed the measured gap, mostly an edge of absorption, by 0.7 eV on average, and was usually too wide.", "The remaining notes are on the crystal's structure and ground state.", "In our tests on oxides of divalent Mn or Ni, the gap in r²SCAN with a U was mostly too narrow, by up to 1.8 eV.", "r²SCAN+U can choose the wrong magnetic order, or give one to a crystal that really has none."], "caution": "Some of these results are doubtful; see the notes after them.", "values": {"refractive_index_at_long_wavelengths": 2.01, "electronic_permittivity": 4.03, "refractive_index_at_589_nm": 2.05, "refractive_index_at_589_nm_by_polarisation": {"across c": 2.04, "along c": 2.06}, "birefringence_at_long_wavelengths": 0.025, "birefringence_at_589_nm": 0.021, "abbe_number": 33, "onset_of_direct_absorption_at_1_per_μm_eV": 5.05, "onset_above_band_gap_eV": 0.76, "onset_of_direct_absorption_at_10_per_μm_eV": 5.14, "direct_absorption_at_589_nm_per_μm": 0, "efficiency_of_an_ideal_solar_cell_0.5_μm_thick_by_direct_absorption_percent": 0.0}, "structure": {"cell": {"a": 4.221, "c": 8.638}, "sites": [["Li", "2a", 0, 0, 0], ["Li", "2c", 0, 0.5, 0.25], ["Ni", "2b", 0, 0, 0.5], ["Zr", "2d", 0, 0.5, 0.75], ["O", "4e", 0, 0, 0.2567], ["O", "4f", 0, 0.5, 0.5098]], "relaxed_in": "r²SCAN+U (U = 2.4 eV on Ni)", "starting_structure": "a calculated one from the Alexandria database"}, "ground_state": {"method": "r²SCAN+U", "program": "dft", "energy_above_hull_meV_per_atom": 16, "magnetic_order": "antiferromagnetic"}, "notes_on_the_results": {"notes": ["Every transition is moved up by 0.99 eV, which makes the least direct gap 4.64 eV, as in HSE06. The band gap in HSE06 is 4.29 eV, and without phonons nothing is absorbed between the two.", "The transition across r²SCAN+U's least direct gap is forbidden or nearly so: its Kane energy 2|p|²/m is under 0.01 eV. The first transition at that point whose mean Kane energy is 1 eV or more lies 2.74 eV higher.", "Direct absorption that is under 1 per μm, but can still matter in a thick piece, begins at the least direct gap of 4.64 eV.", "Some polarisation reaches 1 per μm at 5.03 eV, and at 5.21 eV all of them do, a spread of 0.18 eV. By axis, it is first reached at 5.04 eV across c and 5.21 eV along c.", "Up to 12 eV, the mean ε₂, smoothed by 0.1 eV, has peaks of 3.3 at 5.3 eV, 4.7 at 8.0 eV and 5.3 at 10.2 eV.", "The order of its spins splits polarisations that the given structure makes alike, so the spread of the onsets is unsure, and the birefringence may owe something to that order."]}, "run_times": {"this_property": ["HSE06 single point with band energies (16 atoms, 48 k-points, bands at 5 k-points, spin-polarised): 32 s on 16 vCPUs (AMD EPYC).", "r²SCAN+U single point with independent-particle optics (16 atoms, 7×7×7 k-mesh, 119 bands, k·p interpolation between the k-points, spin-polarised): 96 s on 16 vCPUs (Intel Xeon).", "r²SCAN+U single point with independent-particle optics (16 atoms, 7×7×7 k-mesh, 1 k-point for the optics, 45 empty bands, spin-polarised): 75 s on 16 vCPUs (Intel Xeon).", "Together these used 54 vCPU-minutes."]}}